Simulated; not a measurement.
{"formula": "YBiCu2O2S2", "space_group": "P4mm", "property": "large polarons", "method": {"name": "r²SCAN, by Fröhlich's model and Feynman's solution of it, from the band masses, the Born charges and the vibrations at Γ", "program": "dft", "known_error": "In our tests on six simple semiconductors and halides, the electrons' coupling lay within 20% of the value that follows from measurements in five (listed by Devreese, arXiv:cond-mat/0004497) and was half of it in CuCl (whose measured phonon we took from memory), and holes, edges of d or f bands and compounds of Pb, Bi or Po weren't tested."}, "notes": ["Spin–orbit coupling is left out. Where an edge is made of the levels of Bi, other than s levels, it can change that carrier's mass severalfold, and the other values change with the mass.", "Masses are in electron masses, at the polar phonons' energy from each band edge, and α is the Fröhlich coupling. The model leaves out short-range forces, which can trap a carrier whatever its α.", "Here k is in the reciprocal vectors of the cell that is given.", "The remaining notes are on the crystal's structure and ground state.", "r²SCAN binds monovalent Cu in oxides too weakly against divalent Cu and the metal, by about 0.1 eV for each Cu atom in our test against measurement. So it makes Cu₂O unstable against CuO and Cu, though the real one is stable.", "r²SCAN puts Cu's and Ag's filled d levels too high, so such a compound's gap is typically 0.6 to 1.1 eV too narrow, and can close.", "With spin–orbit coupling a gap in r²SCAN is usually too narrow, so it needn't be nearer the real one than the gap without."], "caution": "Some of these results are doubtful; see the notes after them.", "structure": {"cell": {"a": 3.826, "c": 8.506}, "sites": [["Y", "1a", 0, 0, 0], ["Bi", "1b", 0.5, 0.5, 0.285], ["Cu", "2c", 0.5, 0, 0.6555], ["O", "2c", 0.5, 0, 0.1411], ["S", "1a", 0, 0, 0.4923], ["S", "1b", 0.5, 0.5, 0.8301]], "relaxed_in": "r²SCAN", "starting_structure": "a calculated one from the Open Quantum Materials Database"}, "values": {"electron_frohlich_coupling": 0.997, "electron_polaron_binding_meV": 37, "electron_polaron_mass_m_e": 0.35, "hole_frohlich_coupling": null, "hole_polaron_binding_meV": null, "hole_polaron_mass_m_e": null, "mean_longitudinal_polar_phonon_meV": 36}, "ground_state": {"method": "r²SCAN", "program": "dft", "energy_above_hull_meV_per_atom": 25, "magnetic_order": "none"}, "notes_on_the_results": {"notes": ["ε∞ is 8.40 and ε₀ is 35.8, and 1/ε∞ − 1/ε₀, as a mean over directions, is 0.0902. The longitudinal polar modes that screen most lie between 19 and 66 meV. One mean stands for them only roughly.", "Electrons, at Z: the conductivity mass is 0.29, and α uses ⟨√m⟩² = 0.31. Summed over the polar modes, α is 1.00, and with a mean phonon of 37 meV the length √(ħ/2mω) is 18.4 Å. The polaron is bound by 37.0 meV, and its mass is 0.35.", "Holes, at a point near k = (0.13, 0.13, 0): the conductivity mass is 1.4, and α uses ⟨√m⟩² = 1.4. Summed over the polar modes, α is 2.14, and with a mean phonon of 36 meV the length √(ħ/2mω) is 8.7 Å. The polaron is bound by 80.1 meV, and its mass is 2.1. None of these numbers for the holes counts as a value, since in r²SCAN another valley at Z, or a flat stretch of the band, lies within 0.05 eV of their edge, and the model leaves that out.", "With so narrow a calculated gap, ε∞ and a light band's mass can be far off, and the polarons' values with them."]}, "run_times": {"this_property": ["r²SCAN DFPT Γ-point phonons, permittivity and Born charges with their ground state (8 atoms, 192 k-points, further k-points of its own for the field's response): 50 s on 16 vCPUs (AMD EPYC).", "r²SCAN single point with band energies, 5 runs (8 atoms, 72 k-points): from 6 s (bands at 10 k-points) to 22 s (bands at 92 k-points) on 4 vCPUs (AMD EPYC), summing to 55 s.", "Together these used 17 vCPU-minutes."]}}